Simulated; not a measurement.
{"formula": "RuIr2", "space_group": "P-3m1", "property": "surface energy and work function", "of": {"face": "(0 1 -1 1)", "termination": "RuIr2, with RuIr2 at 2.21 Å beneath it as cut"}, "method": {"name": "r²SCAN on a slab", "program": "dft", "known_error": "In our r²SCAN tests, work functions were 0.2 eV too low on average and up to 0.7 (37 faces of 16 crystals), and five elements' mean surface energies within 21% of measurement; compounds' are untested."}, "notes": ["The surface stress is rough: in our test on one face of a metal, it went from 0.8 to 1.9 N/m with the mesh and the thickness.", "The cut breaks 26.3 Ir–Ir (2.70 to 2.76 Å), 10.5 Ru–Ir (2.68 Å) and 10.5 Ru–Ru (2.70 Å) bonds per nm², for the two new faces together.", "The slab is bare and stoichiometric. A learned potential (PET-OMat) chose its cut and starting positions, from which r²SCAN relaxed it. A reconstruction may have been missed, and no other thickness was tried.", "The values leave out spin–orbit coupling."], "values": {"surface_energy_J_per_m2": 2.6, "work_function_eV": 5.36, "tensile_surface_stress_averaged_over_directions_N_per_m": 4.0, "outer_atoms_move_out_from_slab_middle_A": {"Ir": -0.05, "Ru": -0.09}}, "structure": {"cell": {"a": 2.701, "c": 6.635}, "sites": [["Ru", "1a", 0, 0, 0], ["Ir", "2d", "1/3", "2/3", 0.328]], "relaxed_in": "r²SCAN", "starting_structure": "a calculated one from the Alexandria database", "slab": {"atoms": 21, "thickness_A": 15.4, "surface_cell": {"a": 2.7, "b": 7.16, "gamma": 100.9}}}, "ground_state": {"method": "r²SCAN", "program": "dft", "energy_above_hull_meV_per_atom": 23, "magnetic_order": "none"}, "run_times": {"this_property": ["The learned potential PET-OMat, first guess at the structure, which DFT may not use (3 atoms): 8 s on 4 vCPUs (Intel Xeon).", "The learned potential PET-OMat, screening and relaxations of candidate slabs, 3 runs (at most 112 atoms): from 22 s (1 face) to 65 s (14 faces) on 16 vCPUs (AMD EPYC), summing to 1.9 min.", "r²SCAN relaxation in a fixed cell, 3 runs (cell with vacuum): from 7 s (6 atoms, 196 k-points, 4 steps) to 2.2 min (21 atoms, 84 k-points, 5 steps) on 4 vCPUs (Intel Xeon 6975P-C), summing to 4.1 min.", "r²SCAN relaxation in a fixed cell (42 atoms, 42 k-points, cell with vacuum, 6 steps): 71 s on 16 vCPUs (Intel Xeon).", "r²SCAN single point, 7 runs: from 12 s (6 atoms, 400 k-points, cell with vacuum) to 5.6 min (21 atoms, 160 k-points, cell with vacuum) on 4 vCPUs, summing to 13 min.", "r²SCAN single point (42 atoms, 100 k-points, cell with vacuum): 2.2 min on 16 vCPUs (Intel Xeon).", "Together these used 2.5 vCPU-hours.", "These runs were for 4 cuts of its faces together."]}}